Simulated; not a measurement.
{"formula": "CsBaTaS4", "space_group": "P2_1/m", "property": "relaxed structure and formation energy", "method": {"name": "r²SCAN+rVV10", "program": "dft"}, "notes": ["A learned potential took the relaxation's first steps, and DFT finished it. No distortion of lower symmetry was looked for, except any that an order of spins or orbitals brings, so the crystal may be unstable against one.", "The values with spin–orbit coupling rest on a further run, with no atom moved. All the others leave it out.", "The hull is built from a list of measured and predicted phases of these elements, in the same method. Most of those were relaxed by a learned potential and then loosely by DFT, which in a few left the potential's cell as it was.", "In our tests the cohesive energies of 22 transition metals missed by 0.4 eV per atom on average, and a compound carries its elements' errors in proportion.", "A label such as S1 counts that element's sites, in the structure's order.", "The formation energy is relative to bcc Cs, bcc Ba, bcc Ta and orthorhombic S₈.", "The gap in r²SCAN+rVV10 is typically 20 to 30% too narrow, by our tests."], "structure": {"cell": {"a": 7.05, "b": 7.027, "c": 9.636, "beta": 108.9}, "sites": [["Cs", "2e", 0.1905, 0.25, 0.4234], ["Ba", "2e", 0.2734, 0.25, 0.96], ["Ta", "2e", 0.6919, 0.25, 0.8037], ["S", "2e", 0.8705, 0.25, 0.0473], ["S", "2e", 0.9006, 0.25, 0.6675], ["S", "4f", 0.5144, 0.006, 0.2421]], "relaxed_in": "r²SCAN+rVV10", "before_relaxation": {"source": "a calculated one from the Alexandria database", "space_group": "P2_1/m", "cell": {"a": 7.417, "b": 7.123, "c": 9.716, "beta": 106.76}, "sites": [["Cs", "2e", 0.217, 0.25, 0.4334], ["Ba", "2e", 0.2652, 0.25, 0.9493], ["Ta", "2e", 0.7117, 0.25, 0.8174], ["S", "2e", 0.8863, 0.25, 0.0529], ["S", "2e", 0.9048, 0.25, 0.6716], ["S", "4f", 0.4862, 0.003, 0.2237]]}}, "values": {"formation_energy_eV_per_atom": -1.737, "energy_above_hull_meV_per_atom": 22, "cohesive_energy_eV_per_atom": 5.12, "band_gap_eV": 2.98, "gap_is_direct": false, "least_direct_gap_eV": 3.04, "density_g_per_cm3": 4.26, "volume_Å3_per_atom": 32.26, "magnetic_order": "none", "formation_energy_with_spin_orbit_eV_per_atom": -1.736, "band_gap_with_spin_orbit_eV": 2.98, "least_direct_gap_with_spin_orbit_eV": 3.04, "dimensions_of_bonding": 3, "is_polar": false, "nearest_neighbours_Å": {"Ta–S": 2.26, "Ba–S": 3.17, "Cs–S": 3.58}, "neighbours": {"Cs": "8 S at 3.58 to 3.71 Å", "Ba": "8 S at 3.17 to 3.65 Å [1 more S at 4.02 Å]", "Ta": "4 S (2 at 2.26, 1 at 2.27 and 1 at 2.28 Å) [TaS₄ tetrahedron, angles 105 to 113°]", "S1": "1 Ta at 2.28 Å, 3 Ba (1 at 3.21 and 2 at 3.65 Å) and 1 Cs at 3.60 Å", "S2": "1 Ta at 2.27 Å, 1 Ba at 3.17 Å and 3 Cs (1 at 3.58 and 2 at 3.63 Å)", "S3": "1 Ta at 2.26 Å, 2 Ba at 3.20 and 3.34 Å and 2 Cs at 3.69 and 3.71 Å"}, "shortest_distances_of_other_pairs_Å": {"Ba–Ta": 3.72}, "lowest_mixture_of_other_formulas": [{"formula": "Ba3Ta2S8", "space_group": "P2/m", "share_of_atoms": 0.619, "formation_energy_eV_per_atom": -1.834, "structure_is_from": "the Materials Project"}, {"formula": "Cs3TaS4", "space_group": "Pnma", "share_of_atoms": 0.381, "formation_energy_eV_per_atom": -1.55, "structure_is_from": "the Materials Project"}], "energy_above_that_mixture_meV_per_atom": -11}, "notes_on_the_results": {"notes": ["Through its 8 S, Ba shares edges with 4 Ba and 4 Ta, and corners with 2 Ba. Through its 4 S, Ta shares edges with 4 Ba. That count leaves out Cs.", "The crystal lies 22 meV per atom above another structure of this formula, one built by analogy with a form of RbBaTaS₄, in space group Pnma. That structure has a formation energy of −1.759 eV per atom and 30.1 Å³ per atom, and is listed with 28 atoms in its primitive cell. On its own mesh of k-points, that structure's gap is 2.8 eV in r²SCAN+rVV10.", "No moments survive from a start with parallel spins.", "The band gap is indirect, from a point near k = (0.38, 0, 0.31) to Γ. The least direct gap lies at a point near k = (0.2, 0, 0). Here k is in the reciprocal axes of the conventional cell."], "on_the_method": {"known_error": "On compounds with a large volume per atom in our tests, it missed measured formation enthalpies by 0.06 eV per atom and volumes by 1.7% on average. Its competing phases and elements may have used any of our builds. Put on one zero, their energies agreed within 0.13 meV per atom in nine of ten, but about one magnetic run in fifty ended in another state."}}, "run_times": {"relaxation_and_ground_state": ["The learned potential PET-MAD, first guess at the structure, which DFT may not use (14 atoms): 13 s on 4 vCPUs (AMD EPYC).", "r²SCAN+rVV10 single point, 2 runs (14 atoms): 9 s (18 k-points) and 21 s (24 k-points, spin-polarised) on 4 vCPUs (Intel Xeon).", "r²SCAN+rVV10 single point (14 atoms, 90 k-points): 14 s on 16 vCPUs (Intel Xeon).", "r²SCAN+rVV10 relaxation (14 atoms, 24 k-points, 7 steps): 7 s on 16 vCPUs (AMD EPYC).", "r²SCAN+rVV10 single point with band energies, 3 runs (14 atoms, 24 k-points): from 5 s (bands at 41 k-points) to 6 s (bands at 30 k-points) on 16 vCPUs, summing to 17 s.", "r²SCAN+rVV10+SOC single point with band energies (14 atoms, 18 k-points, bands at 16 k-points): 9 s on 16 vCPUs (AMD EPYC).", "Together these used 15 vCPU-minutes."]}}